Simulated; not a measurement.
{"formula": "FeZn2Al", "space_group": "I-4m2", "property": "relaxed structure and formation energy", "method": {"name": "r²SCAN", "program": "dft", "known_error": "On magnetic metals in our tests, it missed measured formation enthalpies by 0.08 eV per atom and volumes by 2% on average. Its competing phases and elements may have used any of our builds. Put on one zero, their energies agreed within 0.13 meV per atom in nine of ten, but about one magnetic run in fifty ended in another state."}, "notes": ["A learned potential took the relaxation's first steps, and DFT finished it. No distortion of lower symmetry was looked for, except any that an order of spins or orbitals brings, so the crystal may be unstable against one.", "The hull is built from a list of measured and predicted phases of these elements, in the same method. Most of those were relaxed by a learned potential and then loosely by DFT, which in a few left the potential's cell as it was.", "In our tests the cohesive energies of 22 transition metals missed by 0.4 eV per atom on average, and a compound carries its elements' errors in proportion.", "The states at the Fermi level are averaged over about 0.1 eV.", "A label such as Zn1 counts that element's sites, in the structure's order.", "The formation energy is relative to ferromagnetic bcc Fe, hcp Zn and fcc Al.", "Our list of phases has no other structure of this formula, so none was compared.", "r²SCAN puts the magnetic metals Cr, Fe and Co too low in energy beside many of their compounds, so one that has been made can seem unstable, most of all where that element is among its competing phases. In our tests, the formation energies of CoSb, Co₂P, Zr₂Co, HfCo₂, FeGe, FeSi and Cr₃Si lay about 0.1 to 0.2 eV per atom above measured ones, but those of Pt's alloys with Cr or Fe (CrPt₃, FePt, FePt₃ and Fe₃Pt) lay about as far below.", "r²SCAN can give a metal moments that are too large, or that the real one lacks, and can choose the wrong order."], "structure": {"cell": {"a": 3.683, "c": 7.766}, "sites": [["Fe", "2a", 0, 0, 0], ["Zn", "2b", 0, 0, 0.5], ["Zn", "2c", 0, 0.5, 0.25], ["Al", "2d", 0, 0.5, 0.75]], "relaxed_in": "r²SCAN", "before_relaxation": {"source": "a calculated one from the Alexandria database", "space_group": "I-4m2", "cell": {"a": 3.664, "c": 7.903}, "sites": [["Fe", "2a", 0, 0, 0], ["Zn", "2b", 0, 0, 0.5], ["Zn", "2c", 0, 0.5, 0.25], ["Al", "2d", 0, 0.5, 0.75]]}}, "values": {"formation_energy_eV_per_atom": -0.074, "energy_above_hull_meV_per_atom": 48, "cohesive_energy_eV_per_atom": 2.87, "band_gap_eV": 0.0, "states_at_fermi_level_per_eV_per_atom": 0.27, "unenhanced_sommerfeld_coefficient_mJ_per_K2_per_mol_of_atoms": 0.64, "density_g_per_cm3": 6.73, "volume_Å3_per_atom": 13.17, "magnetic_order": "antiferromagnetic", "kind_of_order_is_decided_in_this_method": true, "net_moment_μB_per_formula_unit": 0.0, "dimensions_of_bonding": 3, "is_polar": false, "nearest_neighbours_Å": {"Fe–Zn": 2.6, "Zn–Al": 2.6}, "neighbours": {"Fe": "8 Zn (4 at 2.60 and 4 at 2.68 Å) and 4 Al at 2.68 Å [cuboctahedron]", "Zn1": "4 Fe at 2.60 Å, 4 Zn at 2.68 Å and 4 Al at 2.68 Å [cuboctahedron]", "Zn2": "4 Al at 2.60 Å, 4 Fe at 2.68 Å and 4 Zn at 2.68 Å [cuboctahedron]", "Al": "8 Zn (4 at 2.60 and 4 at 2.68 Å) and 4 Fe at 2.68 Å [cuboctahedron]"}, "shortest_distances_of_other_pairs_Å": {"Fe–Fe": 3.68, "Al–Al": 3.68}, "lowest_mixture_of_other_formulas": [{"formula": "Zn", "share_of_atoms": 0.5}, {"formula": "Fe3Al4", "space_group": "C2/m", "share_of_atoms": 0.35, "formation_energy_eV_per_atom": -0.251, "structure_is_by_analogy": true}, {"formula": "Fe2Al", "space_group": "P-3m1", "share_of_atoms": 0.15, "formation_energy_eV_per_atom": -0.227, "structure_is_from": "Alexandria"}], "energy_above_that_mixture_meV_per_atom": 48}, "notes_on_the_results": {"notes": ["Its electrons could fill whole bands, but these overlap the next by at least 1.63 eV."]}, "run_times": {"relaxation_and_ground_state": ["The learned potential PET-OMat, first guess at the structure, which DFT may not use (4 atoms): 12 s on 4 vCPUs (AMD EPYC).", "r²SCAN single point, 12 runs: from 8 s (4 atoms, 200 k-points, spin-polarised) to 38 s (8 atoms, 800 k-points, spin-polarised) on 4 vCPUs (Intel Xeon), summing to 3.9 min.", "r²SCAN single point, 4 runs (spin-polarised, light settings): from 10 s (8 atoms, 500 k-points) to 14 s (16 atoms, 256 k-points) on 16 vCPUs (Intel Xeon), summing to 48 s.", "r²SCAN relaxation (4 atoms, 800 k-points, spin-polarised, 6 steps): 27 s on 4 vCPUs (Intel Xeon).", "r²SCAN relaxation, 3 runs (spin-polarised): from 11 s (8 atoms, 384 k-points, 5 steps) to 32 s (8 atoms, 400 k-points, 6 steps) on 16 vCPUs (Intel Xeon), summing to 61 s.", "r²SCAN single point with band energies (8 atoms, 800 k-points, bands at 205 k-points, spin-polarised): 15 s on 16 vCPUs (AMD EPYC).", "Together these used 51 vCPU-minutes."]}}